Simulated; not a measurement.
{"formula": "Sr2ScInS5", "space_group": "Cmc2_1", "property": "infrared spectrum", "method": {"name": "r²SCAN, from the harmonic vibrations at Γ and the Born charges", "program": "dft", "known_error": "In our tests of r²SCAN on 200 measured infrared and Raman lines of 41 crystals, half of the frequencies were within 1.6% and nine in ten within 7%, soft ones worst, but no intensity was compared with a measurement."}, "notes": ["By symmetry, the optical modes are 9A2, seen in Raman spectra alone; and 17A1 + 8B1 + 17B2, seen in both Raman and infrared spectra.", "Only a few kinds of bond are examined in naming a mode's motion, so it may also stretch others.", "The lines are at their harmonic, transverse frequencies. Stability away from Γ wasn't calculated. Intensities are areas, averaged over directions and for a mole of the formula as it's written. A relative one has the largest as 100, and is null where symmetry forbids the line. Brackets give the direction of the field that is absorbed. Only the main shares of the kinetic energy are given.", "The remaining notes are on the crystal's structure and ground state.", "The gap in r²SCAN is typically 20 to 30% too narrow, by our tests."], "caution": "Some of these results are doubtful; see the notes after them.", "structure": {"cell": {"a": 3.955, "b": 17.206, "c": 12.544}, "sites": [["Sr", "4a", 0, 0.1127, 0], ["Sr", "4a", 0, 0.1371, 0.3694], ["Sc", "4a", 0, 0.2164, 0.6573], ["In", "4a", 0, 0.4514, 0.2336], ["S", "4a", 0, 0.0561, 0.6186], ["S", "4a", 0, 0.2847, 0.0225], ["S", "4a", 0, 0.3094, 0.299], ["S", "4a", 0, 0.3599, 0.679], ["S", "4a", 0, 0.4941, 0.9088]], "relaxed_in": "r²SCAN", "starting_structure": "a calculated one from the Alexandria database"}, "values": {"infrared_active_lines": 42, "strongest_line_cm-1": 211, "its_intensity_km_per_mol": 499, "total_intensity_km_per_mol": 4099, "highest_polar_longitudinal_frequency_cm-1": 378, "lines": [{"frequency_cm-1": 52, "symmetry": "A1 (∥ c)", "relative_intensity": 2, "raman_active": true, "kinetic_energy": "In 66%, Sr 16%"}, {"frequency_cm-1": 52, "symmetry": "A2", "relative_intensity": null, "raman_active": true, "kinetic_energy": "In 31%, Sr 30%, S 28%"}, {"frequency_cm-1": 65, "symmetry": "A1 (∥ c)", "relative_intensity": 5, "raman_active": true, "kinetic_energy": "Sr 50%, S 26%, In 17%"}, {"frequency_cm-1": 67, "symmetry": "B2 (∥ b)", "relative_intensity": 1, "raman_active": true, "kinetic_energy": "Sr 69%, In 23%"}, {"frequency_cm-1": 71, "symmetry": "A2", "relative_intensity": null, "raman_active": true, "kinetic_energy": "Sr 47%, In 38%, S 15%"}, {"frequency_cm-1": 72, "symmetry": "B1 (∥ a)", "relative_intensity": 1, "raman_active": true, "kinetic_energy": "In 45%, Sr 38%, S 17%"}, {"frequency_cm-1": 73, "symmetry": "A1 (∥ c)", "relative_intensity": 0, "raman_active": true, "kinetic_energy": "Sr 65%"}, {"frequency_cm-1": 85, "symmetry": "A2", "relative_intensity": null, "raman_active": true, "kinetic_energy": "Sr 88%"}, {"frequency_cm-1": 86, "symmetry": "B2 (∥ b)", "relative_intensity": 13, "raman_active": true, "kinetic_energy": "In 52%, Sr 29%, S 16%"}, {"frequency_cm-1": 91, "symmetry": "B2 (∥ b)", "relative_intensity": 0, "raman_active": true, "kinetic_energy": "In 55%, S 26%, Sr 16%"}, {"frequency_cm-1": 92, "symmetry": "B1 (∥ a)", "relative_intensity": 2, "raman_active": true, "kinetic_energy": "Sr 67%"}, {"frequency_cm-1": 99, "symmetry": "A1 (∥ c)", "relative_intensity": 14, "raman_active": true, "kinetic_energy": "Sr 52%, S 27%"}, {"frequency_cm-1": 101, "symmetry": "B2 (∥ b)", "relative_intensity": 4, "raman_active": true, "kinetic_energy": "Sr 46%, S 29%, Sc 23%"}, {"frequency_cm-1": 102, "symmetry": "B1 (∥ a)", "relative_intensity": 0, "raman_active": true, "kinetic_energy": "Sr 37%, S 30%, Sc 27%"}, {"frequency_cm-1": 105, "symmetry": "A2", "relative_intensity": null, "raman_active": true, "kinetic_energy": "Sc 46%, S 32%"}, {"frequency_cm-1": 113, "symmetry": "B2 (∥ b)", "relative_intensity": 0, "raman_active": true, "kinetic_energy": "Sr 88%"}, {"frequency_cm-1": 115, "symmetry": "A1 (∥ c)", "relative_intensity": 5, "raman_active": true, "kinetic_energy": "S 48%, Sr 22%, In 21%"}, {"frequency_cm-1": 129, "symmetry": "B2 (∥ b)", "relative_intensity": 44, "raman_active": true, "kinetic_energy": "S 52%, Sr 31%, Sc 16%"}, {"frequency_cm-1": 133, "symmetry": "A1 (∥ c)", "relative_intensity": 21, "raman_active": true, "kinetic_energy": "Sr 54%, S 34%"}, {"frequency_cm-1": 139, "symmetry": "A1 (∥ c)", "relative_intensity": 6, "raman_active": true, "kinetic_energy": "Sr 64%, S 35%"}, {"frequency_cm-1": 151, "symmetry": "A2", "relative_intensity": null, "raman_active": true, "kinetic_energy": "S 80%, Sc 20%", "motion": "stretches Sc–S"}, {"frequency_cm-1": 154, "symmetry": "B1 (∥ a)", "relative_intensity": 88, "raman_active": true, "kinetic_energy": "S 59%, Sc 39%", "motion": "stretches Sc–S"}, {"frequency_cm-1": 163, "symmetry": "B2 (∥ b)", "relative_intensity": 25, "raman_active": true, "kinetic_energy": "Sr 52%, S 37%"}, {"frequency_cm-1": 165, "symmetry": "B1 (∥ a)", "relative_intensity": 8, "raman_active": true, "kinetic_energy": "S 94%"}, {"frequency_cm-1": 172, "symmetry": "A2", "relative_intensity": null, "raman_active": true, "kinetic_energy": "S 84%, Sr 15%"}, {"frequency_cm-1": 179, "symmetry": "A2", "relative_intensity": null, "raman_active": true, "kinetic_energy": "S 84%"}, {"frequency_cm-1": 180, "symmetry": "B2 (∥ b)", "relative_intensity": 5, "raman_active": true, "kinetic_energy": "S 68%, Sc 23%", "motion": "stretches Sc–S"}, {"frequency_cm-1": 181, "symmetry": "A1 (∥ c)", "relative_intensity": 29, "raman_active": true, "kinetic_energy": "S 79%"}, {"frequency_cm-1": 182, "symmetry": "B1 (∥ a)", "relative_intensity": 87, "raman_active": true, "kinetic_energy": "S 81%, Sr 16%"}, {"frequency_cm-1": 193, "symmetry": "A1 (∥ c)", "relative_intensity": 3, "raman_active": true, "kinetic_energy": "S 80%"}, {"frequency_cm-1": 198, "symmetry": "B2 (∥ b)", "relative_intensity": 2, "raman_active": true, "kinetic_energy": "S 93%"}, {"frequency_cm-1": 209, "symmetry": "A1 (∥ c)", "relative_intensity": 3, "raman_active": true, "kinetic_energy": "S 74%, Sr 18%"}, {"frequency_cm-1": 210, "symmetry": "B2 (∥ b)", "relative_intensity": 63, "raman_active": true, "kinetic_energy": "S 76%, Sc 19%"}, {"frequency_cm-1": 211, "symmetry": "B1 (∥ a)", "relative_intensity": 100, "raman_active": true, "kinetic_energy": "S 88%", "motion": "stretches Sc–S"}, {"frequency_cm-1": 211, "symmetry": "A2", "relative_intensity": null, "raman_active": true, "kinetic_energy": "S 83%", "motion": "stretches Sc–S"}, {"frequency_cm-1": 228, "symmetry": "B2 (∥ b)", "relative_intensity": 50, "raman_active": true, "kinetic_energy": "S 85%"}, {"frequency_cm-1": 243, "symmetry": "A1 (∥ c)", "relative_intensity": 20, "raman_active": true, "kinetic_energy": "S 74%, Sc 25%"}, {"frequency_cm-1": 258, "symmetry": "B2 (∥ b)", "relative_intensity": 4, "raman_active": true, "kinetic_energy": "S 87%", "motion": "stretches In–S"}, {"frequency_cm-1": 259, "symmetry": "A1 (∥ c)", "relative_intensity": 14, "raman_active": true, "kinetic_energy": "S 72%, Sc 25%", "motion": "stretches Sc–S"}, {"frequency_cm-1": 274, "symmetry": "A1 (∥ c)", "relative_intensity": 15, "raman_active": true, "kinetic_energy": "S 75%, Sc 24%", "motion": "stretches Sc–S"}, {"frequency_cm-1": 277, "symmetry": "B2 (∥ b)", "relative_intensity": 0, "raman_active": true, "kinetic_energy": "S 88%"}, {"frequency_cm-1": 291, "symmetry": "A1 (∥ c)", "relative_intensity": 17, "raman_active": true, "kinetic_energy": "S 82%", "motion": "stretches In–S"}, {"frequency_cm-1": 299, "symmetry": "B2 (∥ b)", "relative_intensity": 10, "raman_active": true, "kinetic_energy": "S 95%", "motion": "stretches In–S"}, {"frequency_cm-1": 303, "symmetry": "A1 (∥ c)", "relative_intensity": 28, "raman_active": true, "kinetic_energy": "S 82%", "motion": "stretches In–S"}, {"frequency_cm-1": 311, "symmetry": "B2 (∥ b)", "relative_intensity": 61, "raman_active": true, "kinetic_energy": "S 67%, Sc 32%", "motion": "stretches Sc–S"}, {"frequency_cm-1": 312, "symmetry": "A1 (∥ c)", "relative_intensity": 1, "raman_active": true, "kinetic_energy": "S 69%, Sc 27%", "motion": "stretches Sc–S"}, {"frequency_cm-1": 326, "symmetry": "B2 (∥ b)", "relative_intensity": 7, "raman_active": true, "kinetic_energy": "S 57%, Sc 39%", "motion": "stretches Sc–S"}, {"frequency_cm-1": 328, "symmetry": "B1 (∥ a)", "relative_intensity": 34, "raman_active": true, "kinetic_energy": "S 84%, In 16%", "motion": "stretches In–S"}, {"frequency_cm-1": 329, "symmetry": "A2", "relative_intensity": null, "raman_active": true, "kinetic_energy": "S 85%", "motion": "stretches In–S"}, {"frequency_cm-1": 356, "symmetry": "A1 (∥ c)", "relative_intensity": 25, "raman_active": true, "kinetic_energy": "S 81%, In 19%", "motion": "stretches In–S"}, {"frequency_cm-1": 377, "symmetry": "B2 (∥ b)", "relative_intensity": 0, "raman_active": true, "kinetic_energy": "S 75%, In 23%", "motion": "stretches In–S"}]}, "ground_state": {"method": "r²SCAN", "program": "dft", "energy_above_hull_meV_per_atom": 22, "magnetic_order": "none"}, "notes_on_the_results": {"notes": ["The second strongest line, at 154 cm⁻¹, is 88% as strong as the strongest, so a small error could make them change places.", "The Born charges, as means over directions and each element's atoms, are 2.60 for Sr, 3.54 for Sc, 2.86 for In and −2.32 for S. A line's dipole needn't follow from the mean Born charges, since their principal values run from 2.46 to 4.58 for Sc and from −3.35 to −1.60 for S."]}, "run_times": {"this_property": ["r²SCAN DFPT Γ-point phonons, permittivity and Born charges with their ground state (18 atoms, 40 k-points, further k-points of its own for the field's response): 73 s on 16 vCPUs (AMD EPYC)."]}}